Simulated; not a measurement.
{"formula": "C6H8N4", "space_group": "Pna2_1", "property": "refractive index and optical absorption", "method": {"name": "r²SCAN+rVV10 by independent particles, moved to HSE06's gap, without excitons, local fields, phonons or spin–orbit coupling", "program": "dft", "known_error": "In our tests on three crystals of molecules or rare-gas atoms the refractive index was 6 to 9% too high, partly because their relaxed cells are denser than the measured ones."}, "notes": ["Local fields, which are strong in a molecule or a molecular ion, would lower the index most along its bonds, and can halve the birefringence.", "The onsets rest on HSE06's gap, which is too narrow in such crystals, and leave out excitons, which lower a real edge and so take back much of that error, or reverse it. In our two tests, that gap lay 0.3 and 0.4 eV above the measured edge of absorption.", "Coordinates of k are in the reciprocal axes of the conventional cell."], "caution": "The crystal's structure or ground state is in some doubt; see the notes after the results.", "values": {"refractive_index_at_long_wavelengths": 2.11, "electronic_permittivity": 4.47, "refractive_index_at_589_nm": 2.5, "refractive_index_at_589_nm_by_polarisation": {"along a": 1.89, "along b": 3.44, "along c": 1.81}, "birefringence_at_long_wavelengths": 1.047, "birefringence_at_589_nm": 1.628, "abbe_number": null, "onset_of_direct_absorption_at_1_per_μm_eV": 2.19, "onset_above_band_gap_eV": 0.07, "onset_of_direct_absorption_at_10_per_μm_eV": 2.53, "direct_absorption_at_589_nm_per_μm": 0, "efficiency_of_an_ideal_solar_cell_0.5_μm_thick_by_direct_absorption_percent": 18.1}, "structure": {"cell": {"a": 10.637, "b": 7.703, "c": 7.069}, "sites": [["C", "4a", 0.0052, 0.1479, 0], ["C", "4a", 0.0571, 0.3076, 0.0344], ["C", "4a", 0.0672, 0.99, 0.0474], ["C", "4a", 0.1787, 0.3203, 0.1382], ["C", "4a", 0.1941, 0.0029, 0.1365], ["C", "4a", 0.242, 0.1629, 0.1834], ["H", "4a", 0.0411, 0.5744, 0.0129], ["H", "4a", 0.0636, 0.1557, 0.4549], ["H", "4a", 0.0852, 0.8602, 0.4299], ["H", "4a", 0.0762, 0.5458, 0.4006], ["H", "4a", 0.1576, 0.3569, 0.7238], ["H", "4a", 0.1681, 0.6726, 0.755], ["H", "4a", 0.2152, 0.736, 0.1413], ["H", "4a", 0.1965, 0.9661, 0.7467], ["N", "4a", 0.0054, 0.4565, 0.9748], ["N", "4a", 0.0233, 0.8351, 0.0163], ["N", "4a", 0.2188, 0.4756, 0.1795], ["N", "4a", 0.2448, 0.3539, 0.6676]], "relaxed_in": "r²SCAN+rVV10", "starting_structure": "a measured one from the Crystallography Open Database"}, "ground_state": {"method": "r²SCAN+rVV10", "program": "dft", "energy_above_hull_meV_per_atom": 161, "magnetic_order": "none"}, "notes_on_the_results": {"notes": ["Every transition is moved up by 0.69 eV, which makes the least direct gap 2.15 eV, as in HSE06. The band gap in HSE06 is 2.12 eV, and without phonons nothing is absorbed between the two.", "The transition across r²SCAN+rVV10's least direct gap, at a point near k = (0, 0.42, 0), is forbidden or nearly so: its Kane energy 2|p|²/m is under 0.01 eV. The first transition at that point whose mean Kane energy is 1 eV or more lies 0.79 eV higher.", "Some polarisation reaches 1 per μm at 2.17 eV, and at 2.29 eV all of them do, a spread of 0.11 eV. By axis, it is first reached at 2.29 eV along a, 2.17 eV along b and 2.21 eV along c.", "Up to 9 eV, the mean ε₂, smoothed by 0.1 eV, has peaks of 8.5 at 3.2 eV, 2.5 at 5.4 eV, 5.2 at 5.9 eV and 2.0 at 8.4 eV.", "The mean index rises by 0.3570 from 656 to 486 nm, for an Abbe number of 4.2, which doesn't count, since the crystal absorbs at or near those wavelengths.", "Sunlight (AM1.5G) offers 12.2 mA/cm² above the band gap of 2.12 eV, of which a film 500 nm thick on a mirror, with no reflection at its front, absorbs 10.8. With only the radiative loss of a perfect absorber with that gap, a film's efficiency would be 18.1%.", "The remaining notes are on the crystal's structure and ground state.", "In our tests on crystals of molecules, so narrow a gap in r²SCAN+rVV10 was typically 25 to 40% narrower than HSE06's, which may itself be too narrow."]}, "run_times": {"this_property": ["HSE06 single point with band energies (72 atoms, 36 k-points, bands at 7 k-points): 1.9 min on 32 vCPUs (Intel Xeon).", "r²SCAN+rVV10 single point with independent-particle optics (72 atoms, 36 k-points, 258 bands, k·p interpolation between the k-points): 85 s on 16 vCPUs (Intel Xeon).", "r²SCAN+rVV10 single point with independent-particle optics (72 atoms, 36 k-points, 1 k-point for the optics, 84 empty bands): 23 s on 16 vCPUs (AMD EPYC).", "Together these used 90 vCPU-minutes."]}}